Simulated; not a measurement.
{"material": "amorphous TiZnO₃ on GaN", "family": "amorphous insulators on GaN and silicon carbide", "design": {"channel": "GaN", "host": "Ti", "guest": "Zn", "share": 0.5, "nitrogen": 0}, "what": "one periodic stack of amorphous TiZnO₃ and GaN(0001), with two interfaces", "formula": "Ga120Ti24Zn24H18N120O81", "method": "Quenched from the melt with the learned potential PET-MAD, and partly relaxed in r²SCAN with the channel's inner planes held. The barriers use this stack's line-up, HSE06 edges for the channel, and dielectric-dependent PBE0 edges for the vibrating glass. The channel is two mirrored halves, whose backs are capped with hydrogen and face each other across a gap.", "check_against_measurements": {"summary": "Barriers for holes were compared with 18 photoemission values from three groups, mostly of simple oxides on GaN. A change of insulator within one group's values was 0.63 eV off, against 1.03 eV for predicting no change, but among the metal oxides alone it was hardly better than predicting no change. Barriers for electrons failed the same check (1.6 eV off, no better than no change), and oxynitrides, the interface's own dipole and the other properties are unchecked.", "properties": {"barrier for holes": {"bar": "missed, with an error in a change of 0.63 eV, where 0.5 was allowed and predicting no change gives 1.03", "least_change_taken_as_resolved": "0.65 eV"}}, "failed": {"barrier for electrons": "an error in a change of 1.63 eV, against a bar of 0.50 and 1.60 for predicting no change"}}, "known_limit": "Against 12 measured cases on GaN and SiC, ten of this method's conduction edges were within about 0.8 eV, as often high as low. MgO's was about 3 eV too low, and that of an oxide of Al and Ti 1.5 eV too high. So a change in the barrier for electrons between insulators was no better than predicting none.", "caveats": ["By our own rule, a cell is partly crystallised if its cations' strongest Bragg peak is over half a perfect crystal's. Glassy ones have 0.15 to 0.4 of it, and some lie between.", "The hybrid's gaps of these glasses can miss those of real films by about 2 eV either way. Silica's is 9.9 eV against a measured 8.9 (Afanas'ev and Stesmans, 2000), and MgO's barriers on GaN are 2.3 eV for holes and 0.1 for electrons, against a measured 1.2 and 2.8 (Supardan and colleagues, 2019)."], "against_photoemission": "This very pair wasn't compared. In the check's TiO₂ on GaN, the insulator's conduction edge over the channel's valence edge is 0.53 eV above one group's measured value, and the barrier for holes is 0.34 eV above one group's measured value. In the check's ZnO on GaN, the barrier for holes is 0.71 eV below one group's measured value. This design may miss by another amount.", "quench_ps": 14.7, "partly_crystallised": false, "strongest_bragg_peak_of_the_cations": 0.397, "barriers_ev": {"electrons": 0.915, "holes": 0.81}, "r2scan_gap_at_one_k_point_ev": 2.404, "largest_force_left_ev_angstrom": 0.119, "structure_from_learned_potential": {"lattice_angstrom": [[9.567, 5.524, 0.0], [-9.567, 5.524, 0.0], [0.0, 0.0, 45.937]], "sites_fractional": [["Ga", 0.9991, 0.498, 0.6114], ["Ga", 0.1673, 0.8312, 0.6102], ["Ga", 0.0023, 0.9989, 0.6108], ["Ga", 0.1678, 0.3284, 0.6086], ["Ga", 0.3324, 0.6626, 0.6101], ["Ga", 0.3328, 0.1605, 0.6118], ["Ga", 0.4972, 0.4962, 0.6105], ["Ga", 0.6693, 0.8344, 0.6099], ["Ga", 0.4992, 0.9961, 0.6111], ["Ga", 0.6628, 0.3282, 0.613], ["Ga", 0.8364, 0.6654, 0.6088], ["Ga", 0.8349, 0.1675, 0.611], ["N", 0.1657, 0.6634, 0.597], ["N", 0.3339, 0.9959, 0.5963], ["N", 0.1692, 0.1624, 0.5961], ["N", 0.3335, 0.4984, 0.5959], ["N", 0.4995, 0.8297, 0.5969], ["N", 0.4986, 0.3293, 0.5979], ["N", 0.6663, 0.6636, 0.5972], ["N", 0.8376, 0.0021, 0.5966], ["N", 0.6658, 0.1647, 0.5975], ["N", 0.8293, 0.4936, 0.5973], ["N", 0.002, 0.8333, 0.5961], ["N", 0.0017, 0.334, 0.5968], ["Ga", 0.1664, 0.6661, 0.5544], ["Ga", 0.3336, 0.9996, 0.5543], ["Ga", 0.1673, 0.1656, 0.554], ["Ga", 0.3336, 0.5001, 0.5538], ["Ga", 0.4998, 0.8332, 0.5544], ["Ga", 0.4999, 0.3324, 0.5549], ["Ga", 0.6664, 0.6662, 0.5544], ["Ga", 0.8345, 0.0008, 0.5543], ["Ga", 0.6665, 0.1667, 0.5548], ["Ga", 0.8324, 0.4983, 0.5546], ["Ga", 0.0008, 0.834, 0.5539], ["Ga", 1.0, 0.3336, 0.5543], ["N", 0.0, 0.5, 0.5403], ["N", 0.1667, 0.8333, 0.5403], ["N", 0.0, 0.0, 0.5403], ["N", 0.1667, 0.3333, 0.5403], ["N", 0.3333, 0.6667, 0.5403], ["N", 0.3333, 0.1667, 0.5403], ["N", 0.5, 0.5, 0.5403], ["N", 0.6667, 0.8333, 0.5403], ["N", 0.5, 0.0, 0.5403], ["N", 0.6667, 0.3333, 0.5403], ["N", 0.8333, 0.6667, 0.5403], ["N", 0.8333, 0.1667, 0.5403], ["Ga", 0.0, 0.5, 0.4977], ["Ga", 0.1667, 0.8333, 0.4977], ["Ga", 0.0, 0.0, 0.4977], ["Ga", 0.1667, 0.3333, 0.4977], ["Ga", 0.3333, 0.6667, 0.4977], ["Ga", 0.3333, 0.1667, 0.4977], ["Ga", 0.5, 0.5, 0.4977], ["Ga", 0.6667, 0.8333, 0.4977], ["Ga", 0.5, 0.0, 0.4977], ["Ga", 0.6667, 0.3333, 0.4977], ["Ga", 0.8333, 0.6667, 0.4977], ["Ga", 0.8333, 0.1667, 0.4977], ["N", 0.1667, 0.6667, 0.4838], ["N", 0.3333, 1.0, 0.4838], ["N", 0.1667, 0.1667, 0.4838], ["N", 0.3333, 0.5, 0.4838], ["N", 0.5, 0.8333, 0.4838], ["N", 0.5, 0.3333, 0.4838], ["N", 0.6667, 0.6667, 0.4838], ["N", 0.8333, 1.0, 0.4838], ["N", 0.6667, 0.1667, 0.4838], ["N", 0.8333, 0.5, 0.4838], ["N", 0.0, 0.8333, 0.4838], ["N", 1.0, 0.3333, 0.4838], ["Ga", 0.1667, 0.6667, 0.4412], ["Ga", 0.3333, 1.0, 0.4412], ["Ga", 0.1667, 0.1667, 0.4412], ["Ga", 0.3333, 0.5, 0.4412], ["Ga", 0.5, 0.8333, 0.4412], ["Ga", 0.5, 0.3333, 0.4412], ["Ga", 0.6667, 0.6667, 0.4412], ["Ga", 0.8333, 1.0, 0.4412], ["Ga", 0.6667, 0.1667, 0.4412], ["Ga", 0.8333, 0.5, 0.4412], ["Ga", 0.0, 0.8333, 0.4412], ["Ga", 1.0, 0.3333, 0.4412], ["N", 0.0, 0.5, 0.4272], ["N", 0.1667, 0.8333, 0.4272], ["N", 0.0, 0.0, 0.4272], ["N", 0.1667, 0.3333, 0.4272], ["N", 0.3333, 0.6667, 0.4272], ["N", 0.3333, 0.1667, 0.4272], ["N", 0.5, 0.5, 0.4272], ["N", 0.6667, 0.8333, 0.4272], ["N", 0.5, 0.0, 0.4272], ["N", 0.6667, 0.3333, 0.4272], ["N", 0.8333, 0.6667, 0.4272], ["N", 0.8333, 0.1667, 0.4272], ["Ga", 0.0, 0.5, 0.3846], ["Ga", 0.1667, 0.8333, 0.3846], ["Ga", 0.0, 0.0, 0.3846], ["Ga", 0.1667, 0.3333, 0.3846], ["Ga", 0.3333, 0.6667, 0.3846], ["Ga", 0.3333, 0.1667, 0.3846], ["Ga", 0.5, 0.5, 0.3846], ["Ga", 0.6667, 0.8333, 0.3846], ["Ga", 0.5, 0.0, 0.3846], ["Ga", 0.6667, 0.3333, 0.3846], ["Ga", 0.8333, 0.6667, 0.3846], ["Ga", 0.8333, 0.1667, 0.3846], ["N", 0.1667, 0.6667, 0.3707], ["N", 0.3333, 1.0, 0.3707], ["N", 0.1667, 0.1667, 0.3707], ["N", 0.3333, 0.5, 0.3707], ["N", 0.5, 0.8333, 0.3707], ["N", 0.5, 0.3333, 0.3707], ["N", 0.6667, 0.6667, 0.3707], ["N", 0.8333, 1.0, 0.3707], ["N", 0.6667, 0.1667, 0.3707], ["N", 0.8333, 0.5, 0.3707], ["N", 0.0, 0.8333, 0.3707], ["N", 1.0, 0.3333, 0.3707], ["H", 0.3333, 1.0, 0.3485], ["H", 0.1667, 0.1667, 0.3485], ["H", 0.3333, 0.5, 0.3485], ["H", 0.5, 0.8333, 0.3485], ["H", 0.6667, 0.6667, 0.3485], ["H", 0.6667, 0.1667, 0.3485], ["H", 0.8333, 0.5, 0.3485], ["H", 0.0, 0.8333, 0.3485], ["H", 1.0, 0.3333, 0.3485], ["Ga", 0.0011, 0.5004, 0.0005], ["Ga", 0.1649, 0.8333, 0.0017], ["Ga", 0.9995, 0.0043, 0.0006], ["Ga", 0.1665, 0.332, 0.0006], ["Ga", 0.3329, 0.6671, 0.0021], ["Ga", 0.3328, 0.1671, 0.0012], ["Ga", 0.5023, 0.5008, 0.9998], ["Ga", 0.6618, 0.8316, 0.9976], ["Ga", 0.5041, 0.0041, 0.0015], ["Ga", 0.6653, 0.3339, 0.9997], ["Ga", 0.8347, 0.6695, 1.0], ["Ga", 0.8335, 0.172, 0.998], ["N", 0.166, 0.6673, 0.015], ["N", 0.334, 0.0005, 0.0137], ["N", 0.167, 0.1675, 0.0151], ["N", 0.3341, 0.4997, 0.0138], ["N", 0.4992, 0.8343, 0.0142], ["N", 0.4995, 0.3338, 0.0141], ["N", 0.6665, 0.6683, 0.0137], ["N", 0.829, 0.0016, 0.0119], ["N", 0.6702, 0.1713, 0.0146], ["N", 0.8332, 0.5006, 0.0132], ["N", 0.0003, 0.8373, 0.0144], ["N", 0.0007, 0.3329, 0.0138], ["Ga", 0.1664, 0.6665, 0.0571], ["Ga", 0.3336, 0.0001, 0.0567], ["Ga", 0.1667, 0.1667, 0.057], ["Ga", 0.3337, 0.4995, 0.0565], ["Ga", 0.5007, 0.8336, 0.0566], ["Ga", 0.5004, 0.3338, 0.0565], ["Ga", 0.6667, 0.6673, 0.0561], ["Ga", 0.8321, 0.0002, 0.0555], ["Ga", 0.6681, 0.1679, 0.0566], ["Ga", 0.8332, 0.5001, 0.0561], ["Ga", 0.9997, 0.8338, 0.0567], ["Ga", 0.9998, 0.3327, 0.0563], ["N", 0.0, 0.5, 0.0705], ["N", 0.1667, 0.8333, 0.0705], ["N", 0.0, 0.0, 0.0705], ["N", 0.1667, 0.3333, 0.0705], ["N", 0.3333, 0.6667, 0.0705], ["N", 0.3333, 0.1667, 0.0705], ["N", 0.5, 0.5, 0.0705], ["N", 0.6667, 0.8333, 0.0705], ["N", 0.5, 0.0, 0.0705], ["N", 0.6667, 0.3333, 0.0705], ["N", 0.8333, 0.6667, 0.0705], ["N", 0.8333, 0.1667, 0.0705], ["Ga", 0.0, 0.5, 0.1131], ["Ga", 0.1667, 0.8333, 0.1131], ["Ga", 0.0, 0.0, 0.1131], ["Ga", 0.1667, 0.3333, 0.1131], ["Ga", 0.3333, 0.6667, 0.1131], ["Ga", 0.3333, 0.1667, 0.1131], ["Ga", 0.5, 0.5, 0.1131], ["Ga", 0.6667, 0.8333, 0.1131], ["Ga", 0.5, 0.0, 0.1131], ["Ga", 0.6667, 0.3333, 0.1131], ["Ga", 0.8333, 0.6667, 0.1131], ["Ga", 0.8333, 0.1667, 0.1131], ["N", 0.1667, 0.6667, 0.127], ["N", 0.3333, 1.0, 0.127], ["N", 0.1667, 0.1667, 0.127], ["N", 0.3333, 0.5, 0.127], ["N", 0.5, 0.8333, 0.127], ["N", 0.5, 0.3333, 0.127], ["N", 0.6667, 0.6667, 0.127], ["N", 0.8333, 1.0, 0.127], ["N", 0.6667, 0.1667, 0.127], ["N", 0.8333, 0.5, 0.127], ["N", 0.0, 0.8333, 0.127], ["N", 1.0, 0.3333, 0.127], ["Ga", 0.1667, 0.6667, 0.1696], ["Ga", 0.3333, 1.0, 0.1696], ["Ga", 0.1667, 0.1667, 0.1696], ["Ga", 0.3333, 0.5, 0.1696], ["Ga", 0.5, 0.8333, 0.1696], ["Ga", 0.5, 0.3333, 0.1696], ["Ga", 0.6667, 0.6667, 0.1696], ["Ga", 0.8333, 1.0, 0.1696], ["Ga", 0.6667, 0.1667, 0.1696], ["Ga", 0.8333, 0.5, 0.1696], ["Ga", 0.0, 0.8333, 0.1696], ["Ga", 1.0, 0.3333, 0.1696], ["N", 0.0, 0.5, 0.1835], ["N", 0.1667, 0.8333, 0.1835], ["N", 0.0, 0.0, 0.1835], ["N", 0.1667, 0.3333, 0.1835], ["N", 0.3333, 0.6667, 0.1835], ["N", 0.3333, 0.1667, 0.1835], ["N", 0.5, 0.5, 0.1835], ["N", 0.6667, 0.8333, 0.1835], ["N", 0.5, 0.0, 0.1835], ["N", 0.6667, 0.3333, 0.1835], ["N", 0.8333, 0.6667, 0.1835], ["N", 0.8333, 0.1667, 0.1835], ["Ga", 0.0, 0.5, 0.2261], ["Ga", 0.1667, 0.8333, 0.2261], ["Ga", 0.0, 0.0, 0.2261], ["Ga", 0.1667, 0.3333, 0.2261], ["Ga", 0.3333, 0.6667, 0.2261], ["Ga", 0.3333, 0.1667, 0.2261], ["Ga", 0.5, 0.5, 0.2261], ["Ga", 0.6667, 0.8333, 0.2261], ["Ga", 0.5, 0.0, 0.2261], ["Ga", 0.6667, 0.3333, 0.2261], ["Ga", 0.8333, 0.6667, 0.2261], ["Ga", 0.8333, 0.1667, 0.2261], ["N", 0.1667, 0.6667, 0.2401], ["N", 0.3333, 1.0, 0.2401], ["N", 0.1667, 0.1667, 0.2401], ["N", 0.3333, 0.5, 0.2401], ["N", 0.5, 0.8333, 0.2401], ["N", 0.5, 0.3333, 0.2401], ["N", 0.6667, 0.6667, 0.2401], ["N", 0.8333, 1.0, 0.2401], ["N", 0.6667, 0.1667, 0.2401], ["N", 0.8333, 0.5, 0.2401], ["N", 0.0, 0.8333, 0.2401], ["N", 1.0, 0.3333, 0.2401], ["H", 0.3333, 1.0, 0.2623], ["H", 0.1667, 0.1667, 0.2623], ["H", 0.3333, 0.5, 0.2623], ["H", 0.5, 0.8333, 0.2623], ["H", 0.6667, 0.6667, 0.2623], ["H", 0.6667, 0.1667, 0.2623], ["H", 0.8333, 0.5, 0.2623], ["H", 0.0, 0.8333, 0.2623], ["H", 1.0, 0.3333, 0.2623], ["O", 0.5157, 0.8997, 0.8551], ["O", 0.8595, 0.5628, 0.6995], ["Zn", 0.822, 0.3695, 0.8681], ["O", 0.8216, 0.5435, 0.8621], ["O", 0.4967, 0.9834, 0.6513], ["Ti", 0.3092, 0.839, 0.8395], ["Zn", 0.0303, 0.2467, 0.8645], ["O", 0.6442, 0.3119, 0.6545], ["O", 0.2101, 0.9825, 0.7541], ["Ti", 0.1649, 0.4882, 0.8225], ["O", 0.5339, 0.8176, 0.7002], ["O", 0.0233, 0.0275, 0.9607], ["O", 0.3477, 0.567, 0.8045], ["Zn", 0.1547, 0.9704, 0.7983], ["O", 0.4806, 0.6957, 0.756], ["O", 0.1406, 0.6628, 0.7022], ["Ti", 0.99, 0.6603, 0.6727], ["O", 0.7967, 0.7556, 0.9055], ["O", 0.3361, 0.9727, 0.6984], ["O", 0.6781, 0.8097, 0.8083], ["O", 0.841, 0.69, 0.9607], ["O", 0.3468, 0.555, 0.904], ["Zn", 0.6046, 0.9444, 0.8168], ["Ti", 0.1839, 0.1697, 0.94], ["Zn", 0.3915, 0.9876, 0.7758], ["Ti", 0.5453, 0.0424, 0.879], ["O", 0.062, 0.3301, 0.9058], ["Ti", 0.1957, 0.6959, 0.941], ["O", 0.0301, 0.5077, 0.9609], ["O", 0.6605, 0.6101, 0.6983], ["O", 0.6918, 0.4875, 0.752], ["O", 0.5412, 0.0243, 0.9623], ["O", 0.6316, 0.2014, 0.8552], ["Zn", 0.5705, 0.4275, 0.6784], ["O", 0.9871, 0.7084, 0.7486], ["O", 0.2445, 0.6631, 0.8554], ["O", 0.1381, 0.8199, 0.8275], ["O", 0.9897, 0.9751, 0.8002], ["O", 0.4009, 0.2855, 0.8566], ["Ti", 0.8192, 0.1525, 0.7288], ["O", 0.6448, 0.0286, 0.9093], ["O", 0.1629, 0.8213, 0.6508], ["O", 0.6391, 0.3116, 0.9597], ["O", 0.8043, 0.3262, 0.9107], ["O", 0.0343, 0.0159, 0.6512], ["Zn", 0.9978, 0.848, 0.9442], ["O", 0.4984, 0.1504, 0.9125], ["Ti", 0.8034, 0.6367, 0.7311], ["Ti", 0.1888, 0.5216, 0.8851], ["Ti", 0.3051, 0.6628, 0.773], ["O", 0.8387, 0.2163, 0.9577], ["O", 0.0093, 0.409, 0.8538], ["Ti", 0.4906, 0.1271, 0.6796], ["O", 0.4086, 0.8546, 0.8031], ["O", 0.3191, 0.6563, 0.9613], ["Zn", 0.1611, 0.3186, 0.7638], ["O", 0.861, 0.6831, 0.6488], ["Ti", 0.3103, 0.4837, 0.6687], ["O", 0.1829, 0.3181, 0.6481], ["Ti", 0.8679, 0.9475, 0.8268], ["Ti", 0.5452, 0.6813, 0.7194], ["Zn", 0.5243, 0.64, 0.8208], ["Ti", 0.1457, 0.8189, 0.7302], ["Zn", 0.821, 0.3298, 0.6716], ["O", 0.1207, 0.988, 0.9132], ["O", 0.5045, 0.4986, 0.9589], ["Ti", 0.3268, 0.1664, 0.7323], ["O", 0.4886, 0.1611, 0.7543], ["Zn", 0.7444, 0.7403, 0.6677], ["O", 0.3514, 0.0663, 0.8117], ["Ti", 0.0752, 0.4795, 0.7162], ["Zn", 0.3279, 0.8114, 0.6703], ["Zn", 0.953, 0.9216, 0.8871], ["Zn", 0.5196, 0.8662, 0.9372], ["Ti", 0.7136, 0.6171, 0.8773], ["O", 0.6923, 0.8533, 0.6492], ["O", 0.3356, 0.8356, 0.9195], ["O", 0.1343, 0.3981, 0.6925], ["O", 0.7739, 0.2894, 0.7756], ["Zn", 0.5056, 0.3382, 0.9348], ["O", 0.3535, 0.9867, 0.8671], ["O", 0.1456, 0.8086, 0.9611], ["O", 0.4718, 0.4858, 0.6506], ["O", 0.3148, 0.8143, 0.7485], ["Zn", 0.6768, 0.6722, 0.9416], ["O", 0.0877, 0.3255, 0.8032], ["Ti", 0.4777, 0.2084, 0.8348], ["O", 0.3085, 0.2921, 0.9112], ["O", 0.3198, 0.6422, 0.6513], ["Zn", 0.6881, 0.8546, 0.7674], ["O", 0.6285, 0.1139, 0.7001], ["O", 0.6298, 0.806, 0.9581], ["O", 0.3022, 0.2791, 0.7539], ["O", 0.1875, 0.509, 0.749], ["O", 0.242, 0.4121, 0.8581], ["O", 0.8509, 0.789, 0.8499], ["O", 0.8428, 0.1823, 0.6509], ["O", 0.5496, 0.5804, 0.857], ["Zn", 0.5024, 0.9386, 0.7271], ["Zn", 0.6853, 0.9968, 0.6723], ["Ti", 0.1669, 0.0025, 0.6734], ["O", 0.5783, 0.3361, 0.8078], ["Zn", 0.9632, 0.6982, 0.8416], ["O", 0.7405, 0.7621, 0.7393], ["O", 0.3354, 0.1211, 0.6513], ["O", 0.6716, 0.0077, 0.7517], ["O", 0.3217, 0.1688, 0.9604], ["O", 0.7995, 0.0734, 0.8184], ["Ti", 0.6364, 0.3199, 0.771], ["Ti", 0.9578, 0.3648, 0.932], ["Ti", 0.3968, 0.4188, 0.8793], ["O", 0.965, 0.2057, 0.7526], ["O", 0.862, 0.0727, 0.6999], ["O", 0.887, 0.342, 0.7126], ["O", 0.475, 0.2608, 0.7024], ["O", 0.9777, 0.5075, 0.6516], ["O", 0.3962, 0.5244, 0.7038], ["O", 0.0491, 0.8388, 0.6979], ["Ti", 0.6469, 0.1727, 0.9367], ["O", 0.1769, 0.321, 0.9599], ["O", 0.192, 0.1207, 0.7025], ["Zn", 0.3371, 0.4957, 0.9441], ["O", 0.0915, 0.5774, 0.91], ["Zn", 0.013, 0.1847, 0.6717], ["Zn", 0.2984, 0.9924, 0.9088], ["Zn", 0.8901, 0.2236, 0.7916], ["O", 0.5832, 0.48, 0.9021], ["O", 0.9672, 0.0589, 0.8605], ["O", 0.1479, 0.6057, 0.7979]]}, "structure_after_r2scan": {"lattice_angstrom": [[9.567, 5.524, 0.0], [-9.567, 5.524, 0.0], [0.0, 0.0, 45.937]], "sites_fractional": [["Ga", 0.999, 0.4986, 0.6113], ["Ga", 0.1665, 0.8317, 0.6099], ["Ga", 0.0019, 0.9993, 0.6108], ["Ga", 0.168, 0.3287, 0.609], ["Ga", 0.3326, 0.6625, 0.6102], ["Ga", 0.3324, 0.1604, 0.6118], ["Ga", 0.4973, 0.4964, 0.6105], ["Ga", 0.6691, 0.8349, 0.6099], ["Ga", 0.4974, 0.9949, 0.6114], ["Ga", 0.6623, 0.3277, 0.6132], ["Ga", 0.8353, 0.6654, 0.6089], ["Ga", 0.8342, 0.1675, 0.611], ["N", 0.166, 0.6639, 0.597], ["N", 0.3334, 0.9962, 0.5963], ["N", 0.1692, 0.1629, 0.5962], ["N", 0.3332, 0.4981, 0.596], ["N", 0.4992, 0.8298, 0.5969], ["N", 0.4985, 0.3293, 0.5979], ["N", 0.666, 0.6642, 0.5971], ["N", 0.8373, 0.0026, 0.5966], ["N", 0.6645, 0.1638, 0.5977], ["N", 0.8291, 0.4939, 0.5973], ["N", 0.001, 0.8333, 0.5961], ["N", 0.0018, 0.3342, 0.5971], ["Ga", 0.1665, 0.6662, 0.5544], ["Ga", 0.3336, 0.9998, 0.5543], ["Ga", 0.1674, 0.1658, 0.5541], ["Ga", 0.3334, 0.5, 0.5539], ["Ga", 0.4997, 0.8333, 0.5544], ["Ga", 0.4999, 0.3323, 0.555], ["Ga", 0.6663, 0.6663, 0.5544], ["Ga", 0.8345, 0.001, 0.5543], ["Ga", 0.6662, 0.1665, 0.555], ["Ga", 0.8322, 0.4983, 0.5546], ["Ga", 0.0006, 0.8341, 0.554], ["Ga", 0.0001, 0.3336, 0.5545], ["N", 0.0, 0.5, 0.5403], ["N", 0.1667, 0.8333, 0.5403], ["N", 0.0, 0.0, 0.5403], ["N", 0.1667, 0.3333, 0.5403], ["N", 0.3333, 0.6667, 0.5403], ["N", 0.3333, 0.1667, 0.5403], ["N", 0.5, 0.5, 0.5403], ["N", 0.6667, 0.8333, 0.5403], ["N", 0.5, 0.0, 0.5403], ["N", 0.6667, 0.3333, 0.5403], ["N", 0.8333, 0.6667, 0.5403], ["N", 0.8333, 0.1667, 0.5403], ["Ga", 0.0, 0.5, 0.4977], ["Ga", 0.1667, 0.8333, 0.4977], ["Ga", 0.0, 0.0, 0.4977], ["Ga", 0.1667, 0.3333, 0.4977], ["Ga", 0.3333, 0.6667, 0.4977], ["Ga", 0.3333, 0.1667, 0.4977], ["Ga", 0.5, 0.5, 0.4977], ["Ga", 0.6667, 0.8333, 0.4977], ["Ga", 0.5, 0.0, 0.4977], ["Ga", 0.6667, 0.3333, 0.4977], ["Ga", 0.8333, 0.6667, 0.4977], ["Ga", 0.8333, 0.1667, 0.4977], ["N", 0.1667, 0.6667, 0.4838], ["N", 0.3333, 1.0, 0.4838], ["N", 0.1667, 0.1667, 0.4838], ["N", 0.3333, 0.5, 0.4838], ["N", 0.5, 0.8333, 0.4838], ["N", 0.5, 0.3333, 0.4838], ["N", 0.6667, 0.6667, 0.4838], ["N", 0.8333, 1.0, 0.4838], ["N", 0.6667, 0.1667, 0.4838], ["N", 0.8333, 0.5, 0.4838], ["N", 0.0, 0.8333, 0.4838], ["N", 1.0, 0.3333, 0.4838], ["Ga", 0.1667, 0.6667, 0.4412], ["Ga", 0.3333, 1.0, 0.4412], ["Ga", 0.1667, 0.1667, 0.4412], ["Ga", 0.3333, 0.5, 0.4412], ["Ga", 0.5, 0.8333, 0.4412], ["Ga", 0.5, 0.3333, 0.4412], ["Ga", 0.6667, 0.6667, 0.4412], ["Ga", 0.8333, 1.0, 0.4412], ["Ga", 0.6667, 0.1667, 0.4412], ["Ga", 0.8333, 0.5, 0.4412], ["Ga", 0.0, 0.8333, 0.4412], ["Ga", 1.0, 0.3333, 0.4412], ["N", 0.0, 0.5, 0.4272], ["N", 0.1667, 0.8333, 0.4272], ["N", 0.0, 0.0, 0.4272], ["N", 0.1667, 0.3333, 0.4272], ["N", 0.3333, 0.6667, 0.4272], ["N", 0.3333, 0.1667, 0.4272], ["N", 0.5, 0.5, 0.4272], ["N", 0.6667, 0.8333, 0.4272], ["N", 0.5, 0.0, 0.4272], ["N", 0.6667, 0.3333, 0.4272], ["N", 0.8333, 0.6667, 0.4272], ["N", 0.8333, 0.1667, 0.4272], ["Ga", 0.0, 0.5, 0.3846], ["Ga", 0.1667, 0.8333, 0.3846], ["Ga", 0.0, 0.0, 0.3846], ["Ga", 0.1667, 0.3333, 0.3846], ["Ga", 0.3333, 0.6667, 0.3846], ["Ga", 0.3333, 0.1667, 0.3846], ["Ga", 0.5, 0.5, 0.3846], ["Ga", 0.6667, 0.8333, 0.3846], ["Ga", 0.5, 0.0, 0.3846], ["Ga", 0.6667, 0.3333, 0.3846], ["Ga", 0.8333, 0.6667, 0.3846], ["Ga", 0.8333, 0.1667, 0.3846], ["N", 0.1667, 0.6667, 0.3707], ["N", 0.3333, 1.0, 0.3707], ["N", 0.1667, 0.1667, 0.3707], ["N", 0.3333, 0.5, 0.3707], ["N", 0.5, 0.8333, 0.3707], ["N", 0.5, 0.3333, 0.3707], ["N", 0.6667, 0.6667, 0.3707], ["N", 0.8333, 1.0, 0.3707], ["N", 0.6667, 0.1667, 0.3707], ["N", 0.8333, 0.5, 0.3707], ["N", 0.0, 0.8333, 0.3707], ["N", 1.0, 0.3333, 0.3707], ["H", 0.3333, 1.0, 0.3485], ["H", 0.1667, 0.1667, 0.3485], ["H", 0.3333, 0.5, 0.3485], ["H", 0.5, 0.8333, 0.3485], ["H", 0.6667, 0.6667, 0.3485], ["H", 0.6667, 0.1667, 0.3485], ["H", 0.8333, 0.5, 0.3485], ["H", 0.0, 0.8333, 0.3485], ["H", 1.0, 0.3333, 0.3485], ["Ga", 0.0012, 0.5014, 0.0005], ["Ga", 0.1649, 0.8339, 0.0017], ["Ga", 0.9999, 0.0061, 0.0007], ["Ga", 0.1672, 0.333, 0.0006], ["Ga", 0.3325, 0.6676, 0.002], ["Ga", 0.3326, 0.1679, 0.0009], ["Ga", 0.5026, 0.5017, 0.9994], ["Ga", 0.6614, 0.8327, 0.9975], ["Ga", 0.5048, 0.0053, 0.0014], ["Ga", 0.665, 0.3348, 0.9995], ["Ga", 0.8349, 0.6709, 0.9998], ["Ga", 0.8338, 0.1738, 0.9977], ["N", 0.1662, 0.6682, 0.0151], ["N", 0.3343, 0.0015, 0.0136], ["N", 0.1678, 0.1687, 0.0152], ["N", 0.3348, 0.5008, 0.0138], ["N", 0.4991, 0.8352, 0.0142], ["N", 0.4995, 0.3347, 0.014], ["N", 0.6665, 0.6694, 0.0136], ["N", 0.829, 0.003, 0.0119], ["N", 0.6707, 0.1728, 0.0145], ["N", 0.8333, 0.5017, 0.0131], ["N", 0.0007, 0.8387, 0.0144], ["N", 0.0013, 0.334, 0.0138], ["Ga", 0.1664, 0.6666, 0.0571], ["Ga", 0.3337, 0.0003, 0.0565], ["Ga", 0.1668, 0.1669, 0.057], ["Ga", 0.3338, 0.4996, 0.0564], ["Ga", 0.5006, 0.8337, 0.0565], ["Ga", 0.5003, 0.3339, 0.0564], ["Ga", 0.6666, 0.6673, 0.056], ["Ga", 0.8319, 0.0005, 0.0554], ["Ga", 0.6681, 0.1681, 0.0565], ["Ga", 0.833, 0.5001, 0.056], ["Ga", 0.9997, 0.834, 0.0566], ["Ga", 0.9998, 0.3328, 0.0562], ["N", 0.0, 0.5, 0.0705], ["N", 0.1667, 0.8333, 0.0705], ["N", 0.0, 0.0, 0.0705], ["N", 0.1667, 0.3333, 0.0705], ["N", 0.3333, 0.6667, 0.0705], ["N", 0.3333, 0.1667, 0.0705], ["N", 0.5, 0.5, 0.0705], ["N", 0.6667, 0.8333, 0.0705], ["N", 0.5, 0.0, 0.0705], ["N", 0.6667, 0.3333, 0.0705], ["N", 0.8333, 0.6667, 0.0705], ["N", 0.8333, 0.1667, 0.0705], ["Ga", 0.0, 0.5, 0.1131], ["Ga", 0.1667, 0.8333, 0.1131], ["Ga", 0.0, 0.0, 0.1131], ["Ga", 0.1667, 0.3333, 0.1131], ["Ga", 0.3333, 0.6667, 0.1131], ["Ga", 0.3333, 0.1667, 0.1131], ["Ga", 0.5, 0.5, 0.1131], ["Ga", 0.6667, 0.8333, 0.1131], ["Ga", 0.5, 0.0, 0.1131], ["Ga", 0.6667, 0.3333, 0.1131], ["Ga", 0.8333, 0.6667, 0.1131], ["Ga", 0.8333, 0.1667, 0.1131], ["N", 0.1667, 0.6667, 0.127], ["N", 0.3333, 1.0, 0.127], ["N", 0.1667, 0.1667, 0.127], ["N", 0.3333, 0.5, 0.127], ["N", 0.5, 0.8333, 0.127], ["N", 0.5, 0.3333, 0.127], ["N", 0.6667, 0.6667, 0.127], ["N", 0.8333, 1.0, 0.127], ["N", 0.6667, 0.1667, 0.127], ["N", 0.8333, 0.5, 0.127], ["N", 0.0, 0.8333, 0.127], ["N", 1.0, 0.3333, 0.127], ["Ga", 0.1667, 0.6667, 0.1696], ["Ga", 0.3333, 1.0, 0.1696], ["Ga", 0.1667, 0.1667, 0.1696], ["Ga", 0.3333, 0.5, 0.1696], ["Ga", 0.5, 0.8333, 0.1696], ["Ga", 0.5, 0.3333, 0.1696], ["Ga", 0.6667, 0.6667, 0.1696], ["Ga", 0.8333, 1.0, 0.1696], ["Ga", 0.6667, 0.1667, 0.1696], ["Ga", 0.8333, 0.5, 0.1696], ["Ga", 0.0, 0.8333, 0.1696], ["Ga", 1.0, 0.3333, 0.1696], ["N", 0.0, 0.5, 0.1835], ["N", 0.1667, 0.8333, 0.1835], ["N", 0.0, 0.0, 0.1835], ["N", 0.1667, 0.3333, 0.1835], ["N", 0.3333, 0.6667, 0.1835], ["N", 0.3333, 0.1667, 0.1835], ["N", 0.5, 0.5, 0.1835], ["N", 0.6667, 0.8333, 0.1835], ["N", 0.5, 0.0, 0.1835], ["N", 0.6667, 0.3333, 0.1835], ["N", 0.8333, 0.6667, 0.1835], ["N", 0.8333, 0.1667, 0.1835], ["Ga", 0.0, 0.5, 0.2261], ["Ga", 0.1667, 0.8333, 0.2261], ["Ga", 0.0, 0.0, 0.2261], ["Ga", 0.1667, 0.3333, 0.2261], ["Ga", 0.3333, 0.6667, 0.2261], ["Ga", 0.3333, 0.1667, 0.2261], ["Ga", 0.5, 0.5, 0.2261], ["Ga", 0.6667, 0.8333, 0.2261], ["Ga", 0.5, 0.0, 0.2261], ["Ga", 0.6667, 0.3333, 0.2261], ["Ga", 0.8333, 0.6667, 0.2261], ["Ga", 0.8333, 0.1667, 0.2261], ["N", 0.1667, 0.6667, 0.2401], ["N", 0.3333, 1.0, 0.2401], ["N", 0.1667, 0.1667, 0.2401], ["N", 0.3333, 0.5, 0.2401], ["N", 0.5, 0.8333, 0.2401], ["N", 0.5, 0.3333, 0.2401], ["N", 0.6667, 0.6667, 0.2401], ["N", 0.8333, 1.0, 0.2401], ["N", 0.6667, 0.1667, 0.2401], ["N", 0.8333, 0.5, 0.2401], ["N", 0.0, 0.8333, 0.2401], ["N", 1.0, 0.3333, 0.2401], ["H", 0.3333, 1.0, 0.2623], ["H", 0.1667, 0.1667, 0.2623], ["H", 0.3333, 0.5, 0.2623], ["H", 0.5, 0.8333, 0.2623], ["H", 0.6667, 0.6667, 0.2623], ["H", 0.6667, 0.1667, 0.2623], ["H", 0.8333, 0.5, 0.2623], ["H", 0.0, 0.8333, 0.2623], ["H", 1.0, 0.3333, 0.2623], ["O", 0.5146, 0.9066, 0.8538], ["O", 0.8701, 0.5618, 0.7001], ["Zn", 0.8213, 0.3728, 0.8679], ["O", 0.8204, 0.546, 0.8618], ["O", 0.4872, 0.9772, 0.6516], ["Ti", 0.3099, 0.8417, 0.8392], ["Zn", 0.0294, 0.2492, 0.865], ["O", 0.6433, 0.3095, 0.6546], ["O", 0.2111, 0.9863, 0.7541], ["Ti", 0.1623, 0.4891, 0.8222], ["O", 0.5431, 0.8107, 0.701], ["O", 0.0243, 0.0302, 0.9609], ["O", 0.3456, 0.568, 0.8043], ["Zn", 0.1571, 0.9723, 0.7983], ["O", 0.4822, 0.6942, 0.7567], ["O", 0.1501, 0.674, 0.7006], ["Ti", 0.9894, 0.6641, 0.6718], ["O", 0.7887, 0.7541, 0.9052], ["O", 0.3245, 0.976, 0.6982], ["O", 0.6805, 0.8108, 0.8083], ["O", 0.8403, 0.6931, 0.9606], ["O", 0.3479, 0.5565, 0.9037], ["Zn", 0.6033, 0.9439, 0.8155], ["Ti", 0.1844, 0.1721, 0.9399], ["Zn", 0.395, 0.9901, 0.7752], ["Ti", 0.5431, 0.0462, 0.8785], ["O", 0.0625, 0.3338, 0.906], ["Ti", 0.194, 0.6955, 0.9412], ["O", 0.0289, 0.5098, 0.961], ["O", 0.6631, 0.6034, 0.6989], ["O", 0.6987, 0.488, 0.7518], ["O", 0.5431, 0.026, 0.9623], ["O", 0.63, 0.2068, 0.8553], ["Zn", 0.568, 0.4233, 0.6783], ["O", 0.9947, 0.7088, 0.7481], ["O", 0.2453, 0.6667, 0.8553], ["O", 0.138, 0.8218, 0.8271], ["O", 0.9961, 0.9846, 0.8021], ["O", 0.3955, 0.2854, 0.8554], ["Ti", 0.8229, 0.1525, 0.7291], ["O", 0.6425, 0.0308, 0.9089], ["O", 0.1593, 0.8224, 0.6504], ["O", 0.6388, 0.313, 0.9596], ["O", 0.803, 0.3286, 0.9105], ["O", 0.0325, 0.0173, 0.651], ["Zn", 0.9981, 0.8504, 0.9445], ["O", 0.4968, 0.1522, 0.9127], ["Ti", 0.8103, 0.6372, 0.7311], ["Ti", 0.1898, 0.5248, 0.8848], ["Ti", 0.3055, 0.6657, 0.7732], ["O", 0.8386, 0.2186, 0.9576], ["O", 0.009, 0.4122, 0.8537], ["Ti", 0.4845, 0.1216, 0.6797], ["O", 0.4062, 0.8518, 0.8021], ["O", 0.3167, 0.655, 0.9614], ["Zn", 0.1641, 0.3267, 0.7627], ["O", 0.8562, 0.6822, 0.649], ["Ti", 0.3112, 0.4847, 0.6691], ["O", 0.1832, 0.319, 0.6487], ["Ti", 0.8684, 0.951, 0.8277], ["Ti", 0.5469, 0.6728, 0.7205], ["Zn", 0.5245, 0.6396, 0.8196], ["Ti", 0.1503, 0.8252, 0.7294], ["Zn", 0.822, 0.3314, 0.6719], ["O", 0.1175, 0.986, 0.9132], ["O", 0.5051, 0.4994, 0.9586], ["Ti", 0.3262, 0.1694, 0.7324], ["O", 0.489, 0.1646, 0.7543], ["Zn", 0.731, 0.7317, 0.6678], ["O", 0.3564, 0.0654, 0.8118], ["Ti", 0.0719, 0.4877, 0.7156], ["Zn", 0.3168, 0.804, 0.6704], ["Zn", 0.9492, 0.9208, 0.8876], ["Zn", 0.5197, 0.8687, 0.9367], ["Ti", 0.7101, 0.6169, 0.8769], ["O", 0.6917, 0.8536, 0.6491], ["O", 0.335, 0.8364, 0.9201], ["O", 0.1348, 0.4102, 0.6919], ["O", 0.7751, 0.2868, 0.7754], ["Zn", 0.5045, 0.3374, 0.9341], ["O", 0.3506, 0.9855, 0.8678], ["O", 0.1442, 0.8088, 0.9613], ["O", 0.4754, 0.4902, 0.6507], ["O", 0.321, 0.8194, 0.7473], ["Zn", 0.676, 0.6746, 0.9415], ["O", 0.0888, 0.3285, 0.8025], ["Ti", 0.4793, 0.2129, 0.8342], ["O", 0.3066, 0.2913, 0.9109], ["O", 0.321, 0.6417, 0.6512], ["Zn", 0.6931, 0.8534, 0.7674], ["O", 0.6184, 0.1015, 0.7001], ["O", 0.6279, 0.8076, 0.958], ["O", 0.3055, 0.286, 0.7535], ["O", 0.1846, 0.5139, 0.7479], ["O", 0.239, 0.4133, 0.8581], ["O", 0.8499, 0.7913, 0.8501], ["O", 0.8411, 0.1819, 0.651], ["O", 0.5464, 0.5801, 0.8565], ["Zn", 0.509, 0.9307, 0.7276], ["Zn", 0.6857, 0.9951, 0.6729], ["Ti", 0.165, 0.0058, 0.6739], ["O", 0.581, 0.3403, 0.8074], ["Zn", 0.9621, 0.702, 0.8413], ["O", 0.7439, 0.759, 0.7397], ["O", 0.3333, 0.1229, 0.6514], ["O", 0.6767, 0.0075, 0.7522], ["O", 0.3216, 0.1694, 0.9603], ["O", 0.7976, 0.0742, 0.8186], ["Ti", 0.6394, 0.3204, 0.7708], ["Ti", 0.9566, 0.3684, 0.9317], ["Ti", 0.3962, 0.4193, 0.8786], ["O", 0.9683, 0.2039, 0.7525], ["O", 0.8637, 0.0731, 0.6998], ["O", 0.8852, 0.3385, 0.7127], ["O", 0.4734, 0.2584, 0.7023], ["O", 0.9783, 0.5101, 0.6514], ["O", 0.3967, 0.5187, 0.7042], ["O", 0.0452, 0.8398, 0.6978], ["Ti", 0.6467, 0.1739, 0.9367], ["O", 0.1793, 0.3227, 0.9601], ["O", 0.1891, 0.1254, 0.7026], ["Zn", 0.3379, 0.4977, 0.9438], ["O", 0.0913, 0.5789, 0.91], ["Zn", 0.0117, 0.1824, 0.6713], ["Zn", 0.296, 0.9921, 0.9091], ["Zn", 0.8917, 0.2212, 0.7914], ["O", 0.5789, 0.4762, 0.901], ["O", 0.9581, 0.0599, 0.8621], ["O", 0.1477, 0.6081, 0.7974]]}, "definitions": "The barrier for holes is the channel's valence edge less the insulator's, and that for electrons is the insulator's conduction edge less the channel's. By our own rule, the glass's valence edge passes over one filled level for every 20 anions, which in oxides usually puts it 0.2 to 0.7 eV under the highest, and with nitrogen can put it further. Its conduction edge passes over up to as many empty levels that are spread over fewer than ten atoms.", "run_times": ["r²SCAN and HSE06 on the channel's crystal (4 atoms): 11 s on 16 vCPUs (Intel Xeon).", "melt, quench and vibrations of the glass with PET-MAD, 6 runs (115 atoms): 2,276 to 3,147 s each on 4 vCPUs (AMD EPYC).", "r²SCAN relaxation of the glass in the DFT code, 6 runs (115 atoms): 285 to 706 s each on 16 vCPUs (AMD EPYC, Intel Xeon).", "levels of the glass in the DFT code, once with HSE06 and twice with dielectric-dependent PBE0, 6 runs (115 atoms): 351 to 687 s each on 16 vCPUs (AMD EPYC, Intel Xeon).", "melt and quench of the insulator on the channel with PET-MAD, 10 runs (297 atoms): 748 to 1,887 s each on 16 vCPUs (AMD EPYC, Intel Xeon).", "r²SCAN relaxation of the stack in the DFT code, 10 runs (387 atoms): 408 to 1,286 s each on 16 vCPUs (Intel Xeon)."]}